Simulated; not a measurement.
{"material": "amorphous C₅₃H₄₇ at 2.086 g/cm³", "family": "covalent amorphous films", "design": {"base": "C", "second": "H", "second_percent": 47, "third": null, "third_percent": 0, "fourth": null, "fourth_percent": 0, "packing": 90}, "nominal_atomic_percent": {"C": 53.0, "H": 47.0}, "method": "One cell of this glass, which learned potentials quenched from the melt and DFT then relaxed. One cell's values scatter about the glass's. Springs hindered gas molecules from forming while it was hot, and where there is Si they also hinder any O from bonding to C or H. The density is an input. So fast a quench leaves far more dangling bonds than a real film has, and the composition may really crystallise or unmix. VASP then calculated the cells in r²SCAN+rVV10 at one k-point, without spin. A cell counts as relaxed if no force is over 0.15 eV/Å. A learned potential proposes how the ions follow a strain or a field, and directions in which it slides are pinned. That can leave one cell's modulus a fifth too high. The moduli are Voigt's averages, an upper bound. Neighbours are counted within 0.4 Å of the sum of their covalent radii but not across four-membered rings, and their means are over the atoms other than hydrogen. The mean bond length averages each kind of bond's median, and leaves out bonds to hydrogen. The formation energy is from the elements' crystals and molecules, whose runs had their own cutoff and k-meshes, with no correction. The electrons' responses are plain r²SCAN's. The spectrum is of independent electrons on a finer mesh, with the empty bands raised by HSE06's shift. The index is at 633 nm, from ε∞ in a finite field, with that spectrum's dispersion. A defect's absorption can pull a cell's index below √ε∞.", "check_against_measurements": {"summary": "Against measurements on deposited films, at their measured densities, this method's mean error, and its root-mean-square error in a change, were: Young's modulus 15% high and 31% (9 cases, and 4 with no value); index 31% high and 76% (10 cases, and 7 with no value); dielectric constant κ 4% low and 23% (13 cases, and 1 with no value). Over amorphous materials of all sorts, they were 1% high and 2% for 50 bond lengths, and 1% high and 13% for 53 coordination numbers. The index did no better than predicting no change. No formation energy or thermal conductivity was compared.", "properties": {"Young's modulus": {"bar": "missed, with an error in a change of 31%, against a bar of 22% and 143% for predicting no change", "least_change_taken_as_resolved": "37%"}, "dielectric constant κ": {"bar": "missed, with an error in a change of 23%, against a bar of 15% and 40% for predicting no change", "least_change_taken_as_resolved": "27%"}, "mean bond length": {"bar": "missed, with an error in a change of 2.7% among films, against a bar of 2% and 22% for predicting no change", "least_change_taken_as_resolved": "4%"}, "mean coordination number": {"bar": "missed, with an error in a change of 13% (15% among films), against a bar of 10% and 69% for predicting no change", "least_change_taken_as_resolved": "17%"}}, "failed": {"refractive index": "an error in a change of 76%, against a bar of 3.5% and 18% for predicting no change"}}, "atoms_in_the_cell": {"C": 79, "H": 70}, "density_g_per_cm3": 2.086, "youngs_modulus_gpa": 214.891, "mean_coordination": 3.62, "mean_bond_length_angstrom": 1.491, "formation_energy_ev_per_atom": 0.132, "pressure_gpa": 18.286, "bulk_modulus_gpa": 168.55, "shear_modulus_gpa": 83.452, "hse06_gap_between_levels_at_gamma_ev": 0.497, "failures": ["It gave no response to a field. Its gap in r²SCAN is under 0.25 eV, which is too narrow for a finite field."], "structure_from_the_learned_potential": {"cubic_cell_side_angstrom": 9.327, "positions_angstrom": {"C": [[4.946, 6.903, 7.296], [0.449, 5.282, 3.093], [4.738, 5.822, 6.452], [2.872, 4.369, 3.12], [9.157, 5.296, 4.311], [5.258, 7.857, 1.832], [9.08, 3.044, 7.982], [0.96, 0.974, 7.309], [5.224, 5.973, 5.185], [0.271, 6.313, 2.125], [8.527, 7.526, 3.962], [8.239, 8.74, 4.606], [4.243, 5.961, 9.243], [3.498, 3.704, 6.068], [8.868, 5.485, 8.055], [5.789, 8.477, 3.058], [2.522, 7.09, 8.106], [4.158, 8.527, 1.091], [0.043, 4.272, 8.545], [6.374, 2.36, 3.984], [2.691, 0.839, 5.429], [3.564, 4.548, 1.799], [5.787, 2.038, 7.822], [9.217, 8.995, 0.53], [8.631, 1.891, 4.752], [8.297, 1.864, 2.345], [7.656, 4.187, 6.444], [6.045, 7.686, 7.385], [3.507, 5.974, 1.208], [8.023, 5.414, 6.94], [1.611, 7.809, 5.42], [2.556, 4.104, 8.97], [7.177, 5.184, 0.994], [0.984, 4.616, 0.3], [4.278, 4.56, 7.065], [4.943, 3.723, 9.282], [1.326, 3.665, 1.414], [8.647, 0.543, 2.754], [2.145, 3.045, 6.227], [8.166, 2.997, 6.907], [8.45, 6.402, 4.788], [4.702, 9.196, 3.781], [1.916, 6.348, 5.616], [6.151, 5.367, 3.095], [3.469, 0.413, 1.674], [3.975, 7.149, 8.366], [8.756, 7.914, 8.867], [6.088, 4.808, 1.878], [4.819, 2.284, 8.899], [1.354, 4.144, 2.836], [2.193, 1.573, 6.665], [9.226, 6.537, 8.977], [9.016, 0.553, 4.153], [3.572, 8.325, 4.109], [2.731, 3.556, 0.996], [7.743, 1.821, 0.949], [0.532, 5.973, 0.729], [0.368, 1.779, 8.475], [7.805, 6.515, 6.04], [1.371, 8.996, 0.776], [2.862, 8.652, 5.376], [5.765, 8.843, 8.281], [4.954, 3.98, 1.464], [3.921, 7.203, 1.948], [7.899, 1.805, 6.087], [8.977, 7.472, 2.623], [8.575, 8.703, 1.883], [5.352, 5.072, 4.181], [7.788, 2.583, 3.635], [1.978, 0.359, 1.951], [3.922, 4.642, 8.554], [7.097, 7.647, 6.395], [5.897, 0.685, 7.278], [7.119, 0.721, 6.371], [4.257, 0.962, 2.809], [8.639, 0.996, 9.288], [7.424, 8.824, 5.703], [4.348, 8.514, 8.909], [3.2, 7.427, 3.196]], "H": [[6.215, 1.307, 4.076], [0.735, 0.326, 4.33], [7.675, 7.87, 8.933], [2.992, 1.484, 7.398], [7.937, 0.692, 8.521], [2.227, 3.368, 8.269], [5.064, 0.524, 6.579], [6.748, 2.349, 8.205], [2.053, 7.275, 9.036], [5.272, 4.113, 7.1], [1.915, 9.308, 9.226], [1.755, 9.139, 2.853], [3.347, 4.372, 5.249], [3.643, 9.222, 8.47], [7.561, 2.808, 0.549], [6.272, 7.748, 3.68], [1.751, 3.047, 5.213], [3.67, 1.267, 5.241], [1.044, 3.335, 3.496], [1.875, 5.81, 4.7], [8.049, 4.544, 1.135], [4.876, 4.125, 4.236], [1.452, 3.665, 6.774], [5.711, 2.794, 3.275], [6.471, 9.001, 9.089], [1.645, 7.97, 0.957], [2.166, 7.838, 7.431], [0.867, 8.155, 6.128], [2.457, 6.149, 1.011], [8.001, 3.639, 3.554], [2.921, 6.238, 5.993], [0.205, 2.461, 4.927], [2.115, 1.166, 4.565], [5.306, 5.979, 0.115], [7.014, 4.203, 5.582], [9.262, 2.362, 2.276], [3.226, 3.444, 3.57], [3.547, 8.38, 6.188], [5.974, 7.361, 1.194], [3.743, 1.785, 3.292], [5.629, 2.674, 6.965], [1.654, 1.383, 2.109], [6.907, 6.118, 3.227], [7.522, 8.561, 1.597], [6.777, 1.317, 0.994], [3.51, 1.115, 0.86], [3.08, 5.17, 3.799], [5.092, 1.652, 0.407], [0.196, 0.78, 6.575], [5.106, 0.283, 4.697], [3.808, 2.026, 8.616], [2.293, 6.867, 3.295], [5.569, 6.966, 4.979], [8.926, 8.261, 7.85], [6.972, 5.199, 9.263], [5.9, 4.036, 8.885], [1.245, 9.326, 7.67], [5.168, 1.347, 2.372], [7.522, 6.168, 1.279], [6.145, 2.781, 4.955], [1.228, 5.862, 6.294], [3.159, 2.577, 1.128], [4.183, 2.946, 5.688], [0.808, 2.74, 1.264], [2.195, 6.116, 7.804], [1.162, 7.922, 4.446], [1.211, 1.999, 9.118], [0.008, 4.461, 4.965], [4.993, 2.996, 1.916], [6.539, 9.219, 2.826]]}}, "structure_relaxed_by_dft": {"cubic_cell_side_angstrom": 9.327, "positions_angstrom": {"C": [[4.944, 6.912, 7.293], [0.455, 5.291, 3.086], [4.728, 5.838, 6.44], [2.87, 4.362, 3.125], [9.148, 5.301, 4.297], [5.26, 7.855, 1.847], [9.081, 3.041, 7.973], [0.968, 0.979, 7.305], [5.239, 5.973, 5.186], [0.286, 6.321, 2.114], [8.506, 7.526, 3.949], [8.211, 8.735, 4.595], [4.249, 5.958, 9.247], [3.5, 3.709, 6.053], [8.867, 5.484, 8.047], [5.791, 8.466, 3.077], [2.516, 7.102, 8.118], [4.152, 8.523, 1.103], [0.038, 4.27, 8.539], [6.359, 2.355, 4.003], [2.678, 0.846, 5.417], [3.568, 4.534, 1.802], [5.778, 2.039, 7.82], [9.221, 9.009, 0.521], [8.63, 1.885, 4.753], [8.278, 1.872, 2.346], [7.678, 4.188, 6.421], [6.053, 7.681, 7.397], [3.511, 5.967, 1.217], [8.034, 5.417, 6.931], [1.593, 7.803, 5.432], [2.54, 4.109, 8.964], [7.207, 5.143, 0.991], [0.991, 4.62, 0.294], [4.268, 4.566, 7.059], [4.921, 3.719, 9.277], [1.314, 3.668, 1.413], [8.655, 0.55, 2.748], [2.135, 3.068, 6.193], [8.165, 2.996, 6.9], [8.438, 6.403, 4.782], [4.707, 9.187, 3.803], [1.905, 6.338, 5.645], [6.165, 5.361, 3.083], [3.468, 0.412, 1.696], [3.978, 7.148, 8.372], [8.801, 7.936, 8.831], [6.11, 4.786, 1.87], [4.801, 2.277, 8.892], [1.35, 4.146, 2.835], [2.187, 1.599, 6.646], [9.223, 6.542, 8.97], [9.013, 0.549, 4.152], [3.573, 8.309, 4.13], [2.72, 3.545, 0.991], [7.741, 1.835, 0.938], [0.53, 5.98, 0.722], [0.376, 1.779, 8.472], [7.825, 6.524, 6.045], [1.375, 9.019, 0.788], [2.845, 8.652, 5.388], [5.771, 8.847, 8.293], [4.951, 3.964, 1.462], [3.923, 7.205, 1.956], [7.893, 1.797, 6.087], [8.958, 7.468, 2.607], [8.583, 8.71, 1.873], [5.361, 5.075, 4.17], [7.776, 2.584, 3.651], [1.968, 0.384, 1.973], [3.913, 4.644, 8.549], [7.111, 7.648, 6.406], [5.897, 0.684, 7.282], [7.115, 0.721, 6.373], [4.274, 0.954, 2.826], [8.637, 1.004, 9.28], [7.412, 8.821, 5.705], [4.352, 8.519, 8.914], [3.203, 7.421, 3.212]], "H": [[6.209, 1.298, 4.094], [0.724, 0.302, 4.344], [7.718, 7.923, 8.803], [2.992, 1.515, 7.379], [7.937, 0.698, 8.507], [2.218, 3.369, 8.26], [5.056, 0.508, 6.592], [6.732, 2.347, 8.222], [2.059, 7.3, 9.054], [5.26, 4.117, 7.09], [1.93, 9.319, 9.238], [1.722, 9.17, 2.876], [3.381, 4.378, 5.228], [3.644, 9.225, 8.47], [7.576, 2.829, 0.534], [6.262, 7.719, 3.688], [1.752, 3.064, 5.172], [3.663, 1.265, 5.226], [1.027, 3.334, 3.489], [1.885, 5.799, 4.726], [8.11, 4.575, 1.247], [4.886, 4.122, 4.224], [1.44, 3.698, 6.733], [5.701, 2.79, 3.287], [6.474, 9.002, 9.113], [1.644, 7.99, 0.99], [2.17, 7.854, 7.438], [0.842, 8.153, 6.134], [2.462, 6.148, 1.012], [7.986, 3.645, 3.578], [2.9, 6.231, 6.044], [0.21, 2.453, 4.919], [2.093, 1.172, 4.554], [5.317, 5.964, 0.116], [7.046, 4.208, 5.547], [9.262, 2.338, 2.303], [3.214, 3.436, 3.584], [3.52, 8.393, 6.214], [5.976, 7.351, 1.21], [3.769, 1.792, 3.302], [5.622, 2.679, 6.962], [1.669, 1.424, 2.12], [6.924, 6.116, 3.204], [7.521, 8.594, 1.61], [6.768, 1.337, 0.968], [3.517, 1.119, 0.887], [3.077, 5.173, 3.8], [5.076, 1.636, 0.396], [0.203, 0.75, 6.578], [5.11, 0.266, 4.726], [3.787, 2.015, 8.612], [2.285, 6.869, 3.306], [5.603, 6.96, 4.98], [9.076, 8.273, 7.83], [7.043, 5.033, 9.258], [5.877, 4.039, 8.879], [1.297, 0.014, 7.666], [5.19, 1.324, 2.373], [7.48, 6.18, 1.177], [6.124, 2.774, 4.974], [1.197, 5.854, 6.308], [3.158, 2.57, 1.114], [4.181, 2.929, 5.694], [0.762, 2.76, 1.267], [2.175, 6.126, 7.83], [1.144, 7.903, 4.458], [1.22, 2.002, 9.119], [9.323, 4.464, 4.952], [5.007, 2.977, 1.91], [6.539, 9.22, 2.861]]}}, "run_times": ["melt and quenches on learned NEPs in LAMMPS, and an anneal on PET-MAD-S 1.6, 6 runs (149 atoms): 14,319 to 14,519 s each on 4 vCPUs (AMD EPYC).", "r²SCAN+rVV10 relaxation in VASP, 5 runs (149 atoms): 375 to 1,608 s each on 16 vCPUs (AMD EPYC).", "r²SCAN response to a field in VASP, with no result, 3 runs: 48 to 100 s each on 16 vCPUs (AMD EPYC).", "r²SCAN+rVV10 elastic constants in VASP, 5 runs (149 atoms): 660 to 1,275 s each on 16 vCPUs (AMD EPYC, Intel Xeon).", "HSE06 levels in VASP, 4 runs (149 atoms): 87 to 501 s each on 16 vCPUs (AMD EPYC, Intel Xeon).", "r²SCAN optical spectrum in VASP, 4 runs (149 atoms): 409 to 1,184 s each on 16 vCPUs (AMD EPYC, Intel Xeon).", "r²SCAN response to a field in VASP (149 atoms): 878 s on 16 vCPUs (AMD EPYC).", "r²SCAN+rVV10 force constants in VASP (149 atoms): 591 s on 16 vCPUs (AMD EPYC)."]}